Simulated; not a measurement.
{"film": "amorphous InGaZnO₄", "guest": "La", "charge": "+3", "method": "Plane-wave PAW DFT in our DFT code, at Γ, in fixed periodic cells with one added atom of the guest. Many starts were proposed by a learned potential, and r²SCAN found every structure here, with a cutoff of 330 eV, coarse grids and a held total spin. Energies are single points at those structures, with a free spin and the program's search for lower electronic states, in r²SCAN, r²SCAN+rVV10 and PBEsol at 570 eV, and in HSE06 and DD-PBE0 at 510 eV. (The cutoffs are smooth, and the program's warnings quote their upper ends, 10% higher.) Another method may prefer another site, spin or path than r²SCAN's. DD-PBE0 is PBE0 with 1/ε∞ of exact exchange, here 0.25. A full shell with a wide gap was tested for a magnetic state only in r²SCAN. There is no spin–orbit coupling, and no thermal or zero-point term. A cell's highest filled and lowest empty Kohn–Sham levels are given where they lie at the guest, shifted for its images, which can put them outside the gap.", "cells": "The film is modelled by 6 periodic cells, with no surface, which were chosen from 8 for a low energy and a wide gap. First the learned potential PET-MAD-S 1.6 quenched them from the melt at a median rate of about 60 K/ps, with springs to keep hot anions from pairing. r²SCAN, in an earlier build of our DFT code, then aged each by keeping whichever of over 100 local disturbances lowered it, and r²SCAN+rVV10 relaxed it to zero stress. This record uses 3 of them.", "check_against_measurements": "This film and charge haven't been checked. In the method's main check, which it missed, singly charged ions' barriers in SiO₂ and As₂Se₃ were about a quarter too low. Six looser comparisons were from 56% too low to 31% too high, and four disputed or doubtful measurements were missed by factors of 2 to 9.", "known_errors": "Cells' barriers scatter by a median 21% of their mean. A missed chain leaves a barrier too high, and a missed site too low. Searched twice as hard from another seed, 11 barriers under 2.8 eV moved by a mean of 7% (37% at worst). Higher ones are usually too high: 11 moved by a mean of 12% (39% at worst), mostly downwards. The RPA, at r²SCAN's structures, differed from 113 full shells' barriers by a mean of 4%, and VASP's r²SCAN from 14 barriers by 1%. In cells four times as large, 9 barriers at charge +1 moved by a mean of 1.4%, and 3 other saddles weren't found again. Real films have rarer and deeper traps, and other defects, than a few small cells do.", "film_alone": {"atoms_in_a_cell": {"Ga": 15, "In": 15, "O": 60, "Zn": 15}, "density_g_per_cm3": 6.12, "r²SCAN_permittivity_at_Γ_as_a_median_of_three_cells": {"static": 12.6, "optical": 3.97}, "gap_at_Γ_eV": {"r²SCAN": 1.51, "r²SCAN+rVV10": 1.47, "PBEsol": 0.96, "HSE06": 2.66, "DD-PBE0": 3.38}}, "definitions": "A cell's barrier is the highest top on the lowest chain of hops found that takes the guest from its lowest site to a site at least 10 Å away, and counts from the lowest site. The search, in r²SCAN, pulled the guest from the low sites in many directions, ran elastic bands between some of them, converged the saddles that mattered, and relaxed to both sides of each. The other methods were run only at the first site and r²SCAN's one or two highest tops, so they can miss their own highest. It's that atom's own barrier, with no field and no other defect. The charge is the whole cell's, and the barrier has no correction for its images. The film's strain energy is that of its atoms as they stand, with the guest taken away, over the untouched film. Its lasting change compares the last site with the first, each emptied and relaxed. Two of the film's atoms count as bonded up to 0.33 Å over their covalent radii's sum, unless both are Si, Ge, B or P and they share two or more N, O or C neighbours. A bond is listed as broken or made only if their distance also changes by over 0.5 Å, and a metal's contacts with metals, Si or Ge aren't listed.", "this_charge's_mean_energy_over_the_stablest_at_mid-gap_eV": {"r²SCAN": 0.0, "HSE06": 0.0}, "mean_barrier_eV": {"r²SCAN": 3.8, "r²SCAN+rVV10": 3.79, "PBEsol": 3.35, "HSE06": 3.82, "DD-PBE0": 3.83}, "methods_spread_percent_of_r²SCAN's": 13, "methods_agree_on_the_cells'_order": true, "rates": {"about": "log₁₀ of the rate a second of such a move, from each method's mean barrier, with an assumed prefactor of 10¹³ a second, no field, and the film and the charge unchanged. An error of 0.2 eV is 1.5 powers of ten at 400 °C.", "100 °C": {"r²SCAN": -38.3, "r²SCAN+rVV10": -38.2, "PBEsol": -32.2, "HSE06": -38.6, "DD-PBE0": -38.7, "r²SCAN's_slowest_and_fastest_cells": [-44.7, -33.9]}, "400 °C": {"r²SCAN": -15.5, "r²SCAN+rVV10": -15.4, "PBEsol": -12.1, "HSE06": -15.6, "DD-PBE0": -15.7, "r²SCAN's_slowest_and_fastest_cells": [-19.0, -13.0]}}, "by_cell": {"cell 1": {"search": "13 paths that a learned potential proposed, 577 pulls and 19 bands met 321 sites and 84 converged saddles, in 27,195 force calls, of which the last 4,232 gained little or nothing. It had gone on from a lower site that was found after it first ended.", "barrier_eV": {"r²SCAN": 3.65, "r²SCAN+rVV10": 3.62, "PBEsol": 3.19, "HSE06": 3.74, "DD-PBE0": 3.76}, "r²SCAN": {"lowest_site": {"film's_bonds_changed": {"broken": {"Ga–O": 1, "In–O": 7, "Zn–O": 6}, "made": {"Ga–O": 2, "In–O": 6, "Zn–O": 5}}, "neighbours_Å": "O 2.31, O 2.41, O 2.41, O 2.61, O 2.62, O 2.80, O 2.81, O 3.05", "guest's_Bader_charge_e": 2.22, "cell's_moment_μB": 0, "film's_strain_energy_eV": 5.6, "atoms_within_3.6_Å_of_the_guest_xyz": "O 1.83 -0.62 1.27; O -2.13 -0.02 1.11; O -1.54 1.61 -0.91; O 1.29 0.98 -2.05; O 1.13 -2.00 -1.25; O 0.97 2.63 0.04; O -0.91 -2.30 1.34; O -2.66 -0.99 -1.12; Ga -3.09 0.78 -0.41; Zn 2.82 1.04 1.41; Ga -2.60 -2.02 0.52; O 1.50 1.60 2.81; In 2.76 -2.24 0.29"}, "highest_top": {"distance_from_the_lowest_site_Å": 6.0, "film's_bonds_changed_since_then": {"broken": {"Ga–O": 3, "In–O": 8, "Zn–O": 6}, "made": {"Ga–O": 4, "In–O": 6, "Zn–O": 5}}, "neighbours_Å": "O 2.23, O 2.26, O 2.35, O 2.41, O 2.65, O 2.75, O 3.09", "guest's_Bader_charge_e": 2.11, "cell's_moment_μB": 0, "film's_strain_energy_eV": 6.31, "atoms_within_3.6_Å_of_the_guest_xyz": "O 2.11 -0.62 0.35; O 0.62 -0.11 -2.18; O -2.31 0.05 0.44; O -0.33 1.87 1.48; O -0.83 -1.93 1.61; O 1.84 2.03 -0.13; Zn -0.32 0.69 2.98; O -1.66 -1.97 -1.71; In 2.68 0.36 -1.51; Ga -2.88 -0.65 -1.26; Ga 0.90 -2.22 2.22; O 1.22 -0.57 3.00; Zn 0.15 -1.88 -2.78; In -2.45 2.16 1.11; Ga -2.58 -0.98 2.09; Zn 0.31 1.49 -3.16; Ga 1.41 2.92 1.43"}, "hops": [{"top_eV": 2.48, "top_is": "the highest point of a pull or a band, as no saddle converged", "neighbours_at_the_top_Å": "O 2.27, O 2.36, O 2.53, O 2.58, O 2.69, O 2.82, O 3.04, O 3.20, O 3.25", "next_site_eV": 1.11, "neighbours_there_Å": "O 2.26, O 2.34, O 2.43, O 2.51, O 2.61, O 2.78, O 2.95, O 3.08", "guest_moves_Å": 1.7, "film's_largest_move_Å": 3.3, "lesser_sites_passed": 2}, {"top_eV": 3.46, "neighbours_at_the_top_Å": "O 2.16, O 2.38, O 2.51, O 2.51, O 2.60, O 2.62, O 2.70, Zn 2.86", "next_site_eV": 1.91, "neighbours_there_Å": "O 2.31, O 2.42, O 2.47, O 2.50, O 2.53, O 2.54, O 2.71, O 3.30", "guest_moves_Å": 3.0, "film's_largest_move_Å": 2.4, "lesser_sites_passed": 3}, {"top_eV": 3.19, "neighbours_at_the_top_Å": "O 2.23, O 2.29, O 2.36, O 2.44, O 2.48, O 3.27", "next_site_eV": 1.85, "neighbours_there_Å": "O 2.23, O 2.26, O 2.30, O 2.47, O 2.58", "guest_moves_Å": 3.1, "film's_largest_move_Å": 3.0, "lesser_sites_passed": 1}, {"top_eV": 2.61, "top_is": "the highest point of a pull or a band, as no saddle converged", "neighbours_at_the_top_Å": "O 2.30, O 2.32, O 2.40, O 2.54, O 2.58, O 2.65, O 2.88", "next_site_eV": 1.86, "neighbours_there_Å": "O 2.15, O 2.37, O 2.61, O 2.68, O 2.90, O 2.96, O 2.99, O 3.13, O 3.13, Zn 3.24, O 3.33", "guest_moves_Å": 1.1, "film's_largest_move_Å": 4.5, "lesser_sites_passed": 2}, {"top_eV": 3.65, "neighbours_at_the_top_Å": "O 2.23, O 2.26, O 2.35, O 2.41, O 2.65, O 2.75, O 3.09", "next_site_eV": 1.64, "neighbours_there_Å": "O 2.29, O 2.32, O 2.35, O 2.39, O 2.42, O 2.55", "guest_moves_Å": 2.9, "film's_largest_move_Å": 3.5, "lesser_sites_passed": 4}, {"top_eV": 2.81, "neighbours_at_the_top_Å": "O 2.26, O 2.37, O 2.39, O 2.54, O 2.60, O 2.63, O 3.15, O 3.32", "next_site_eV": 0.29, "neighbours_there_Å": "O 2.33, O 2.44, O 2.46, O 2.56, O 2.63, O 2.66, O 2.80, O 3.02", "guest_moves_Å": 4.2, "film's_largest_move_Å": 3.8, "lesser_sites_passed": 3}], "film's_bonds_changed_at_the_end": {"broken": {"Ga–O": 3, "In–O": 5, "Zn–O": 7}, "made": {"Ga–O": 3, "In–O": 7, "Zn–O": 7}}, "lasting_change_in_the_film_eV": -1.88}}, "cell 2": {"search": "7 paths that a learned potential proposed, 166 pulls and 7 bands met 110 sites and 25 converged saddles, in 9,270 force calls, of which the last 4,626 gained little or nothing.", "barrier_eV": {"r²SCAN": 4.27, "r²SCAN+rVV10": 4.27, "PBEsol": 3.82, "HSE06": 4.35, "DD-PBE0": 4.37}, "r²SCAN": {"lowest_site": {"film's_bonds_changed": {"broken": {"Ga–O": 1, "In–O": 5, "Zn–O": 3}, "made": {"In–O": 6, "Zn–O": 3}}, "neighbours_Å": "O 2.32, O 2.40, O 2.40, O 2.43, O 2.54, O 2.74, O 2.95", "guest's_Bader_charge_e": 2.22, "cell's_moment_μB": 0, "film's_strain_energy_eV": 4.57, "atoms_within_3.6_Å_of_the_guest_xyz": "O -1.78 1.06 1.03; O 1.24 1.43 -1.47; O -0.99 -2.17 0.30; O 2.29 -0.65 0.49; O -1.34 0.28 -2.14; O 0.00 -0.88 2.59; O 1.28 -1.52 -2.17; Zn 1.79 -1.44 2.18; Zn -1.73 -1.84 2.21; Zn -1.38 1.06 2.94; O -0.89 3.28 -0.63; In -0.46 2.45 -2.43; In -2.22 -2.48 -1.30; O -3.45 -0.82 -0.53"}, "highest_top": {"distance_from_the_lowest_site_Å": 10.0, "film's_bonds_changed_since_then": {"broken": {"In–O": 6, "Zn–O": 4}, "made": {"In–O": 4, "Zn–O": 2}}, "neighbours_Å": "O 2.23, O 2.24, O 2.28, O 2.33, O 2.68, O 2.78, O 3.01", "guest's_Bader_charge_e": 2.06, "cell's_moment_μB": 0, "film's_strain_energy_eV": 5.53, "atoms_within_3.6_Å_of_the_guest_xyz": "O 1.81 -0.43 1.22; O 0.31 -1.70 -1.43; O -0.41 2.15 -0.65; O -1.10 -1.66 1.22; O -0.74 1.00 2.38; O 2.23 0.97 -1.34; Ga 1.55 2.45 -0.53; O -2.55 -0.51 -1.53; Zn -2.84 -1.13 0.32; In 0.33 -0.77 2.97; Zn 3.01 -0.69 -0.68; Ga -0.56 -3.12 0.16; Ga -1.28 -1.62 -2.43; In -1.53 1.64 -2.47; In -2.16 2.52 0.58; O -0.76 0.02 -3.40; O -3.20 0.73 1.17; O 2.12 2.50 1.20; Ga 2.80 0.93 1.93"}, "hops": [{"top_eV": 2.16, "neighbours_at_the_top_Å": "O 2.13, O 2.32, O 2.44, O 2.69, O 2.81, O 2.81", "next_site_eV": 0.98, "neighbours_there_Å": "O 2.40, O 2.42, O 2.42, O 2.44, O 2.55, O 2.79, O 2.80", "guest_moves_Å": 2.5, "film's_largest_move_Å": 2.5, "lesser_sites_passed": 3}, {"top_eV": 3.83, "neighbours_at_the_top_Å": "O 2.19, O 2.25, O 2.52, O 2.68, O 2.79, O 3.01, O 3.29", "next_site_eV": 0.98, "neighbours_there_Å": "O 2.21, O 2.35, O 2.36, O 2.40, O 2.62, O 2.67, O 2.95, O 3.23", "guest_moves_Å": 3.9, "film's_largest_move_Å": 3.1, "lesser_sites_passed": 5}, {"top_eV": 2.89, "neighbours_at_the_top_Å": "O 2.13, O 2.29, O 2.37, O 2.46, O 2.79, O 2.99", "next_site_eV": 1.01, "neighbours_there_Å": "O 2.24, O 2.30, O 2.39, O 2.62, O 2.63, O 2.81, O 2.88", "guest_moves_Å": 2.6, "film's_largest_move_Å": 3.3, "lesser_sites_passed": 2}, {"top_eV": 3.39, "neighbours_at_the_top_Å": "O 2.29, O 2.34, O 2.43, O 2.46, O 2.56, O 2.71, O 3.07", "next_site_eV": 1.61, "neighbours_there_Å": "O 2.22, O 2.37, O 2.39, O 2.40, O 2.53, O 2.56, O 2.80, O 3.10", "guest_moves_Å": 1.1, "film's_largest_move_Å": 3.2, "lesser_sites_passed": 3}, {"top_eV": 3.52, "neighbours_at_the_top_Å": "O 2.25, O 2.31, O 2.32, O 2.44, O 2.50, O 3.01, O 3.02", "next_site_eV": 1.11, "neighbours_there_Å": "O 2.34, O 2.36, O 2.38, O 2.39, O 2.48, O 2.60, O 2.76, O 2.85, O 3.15", "guest_moves_Å": 3.2, "film's_largest_move_Å": 2.4}, {"top_eV": 4.27, "neighbours_at_the_top_Å": "O 2.23, O 2.24, O 2.28, O 2.33, O 2.68, O 2.78, O 3.01", "next_site_eV": 3.23, "neighbours_there_Å": "O 2.31, O 2.35, O 2.39, O 2.40, O 2.51, O 2.59, O 2.61", "guest_moves_Å": 4.5, "film's_largest_move_Å": 1.4, "lesser_sites_passed": 2}], "film's_bonds_changed_at_the_end": {"broken": {"In–O": 7, "Zn–O": 4}, "made": {"Ga–O": 1, "In–O": 7, "Zn–O": 5}}, "lasting_change_in_the_film_eV": -1.59}}, "cell 3": {"search": "7 paths that a learned potential proposed, 287 pulls and 12 bands met 198 sites and 53 converged saddles, in 18,251 force calls, of which the last 5,327 gained little or nothing.", "barrier_eV": {"r²SCAN": 3.47, "r²SCAN+rVV10": 3.48, "PBEsol": 3.03, "HSE06": 3.36, "DD-PBE0": 3.38}, "r²SCAN": {"lowest_site": {"film's_bonds_changed": {"broken": {"Ga–O": 4, "In–O": 2, "Zn–O": 6}, "made": {"Ga–O": 3, "In–O": 2, "Zn–O": 4}}, "neighbours_Å": "O 2.29, O 2.48, O 2.52, O 2.53, O 2.69, O 2.77, O 2.85, O 2.96, O 3.25", "guest's_Bader_charge_e": 2.25, "cell's_moment_μB": 0, "film's_strain_energy_eV": 4.94, "atoms_within_3.6_Å_of_the_guest_xyz": "O 1.22 1.69 0.95; O 1.29 -0.24 -2.10; O -2.11 0.44 1.31; O 2.32 -0.98 0.31; O -0.84 -1.70 1.91; O -2.07 0.61 -1.73; O 0.05 2.45 -1.45; O 0.13 -2.93 -0.43; O -2.52 -2.02 -0.41; Ga -2.72 -1.36 1.30; Ga 2.66 -1.32 -1.48; Zn 1.58 1.66 -2.50; Ga -0.04 -3.32 1.33"}, "highest_top": {"distance_from_the_lowest_site_Å": 7.9, "film's_bonds_changed_since_then": {"broken": {"Ga–O": 5, "In–O": 9, "Zn–O": 9}, "made": {"Ga–O": 9, "In–O": 7, "Zn–O": 10}}, "neighbours_Å": "O 2.25, O 2.25, O 2.45, O 2.64, O 2.81, O 3.05, O 3.14, O 3.18", "guest's_Bader_charge_e": 2.17, "cell's_moment_μB": 0, "film's_strain_energy_eV": 6.91, "atoms_within_3.6_Å_of_the_guest_xyz": "O -1.32 -1.53 -0.99; O -0.68 2.13 -0.29; O 0.79 -0.22 2.31; O 1.27 -2.29 0.29; O 2.77 0.13 0.44; Ga 2.09 -1.28 1.53; O 1.90 2.12 -1.09; O -3.07 0.49 -0.42; Ga -2.41 2.04 0.39; O -2.19 0.90 2.13; O 0.87 0.69 -3.14; Zn -2.48 -0.50 -2.19; In 1.03 3.22 0.46; In -0.11 -2.60 -2.37; O 0.33 2.61 2.38; O -1.04 -2.38 2.45"}, "hops": [{"top_eV": 3.37, "neighbours_at_the_top_Å": "O 2.21, O 2.39, O 2.48, O 2.50, O 2.51, O 2.87, O 2.92", "next_site_eV": 2.08, "neighbours_there_Å": "O 2.28, O 2.33, O 2.41, O 2.44, O 2.46, O 2.61", "guest_moves_Å": 5.3, "film's_largest_move_Å": 2.0, "lesser_sites_passed": 3}, {"top_eV": 2.88, "top_is": "the highest point of a pull or a band, as no saddle converged", "neighbours_at_the_top_Å": "O 2.12, O 2.36, O 2.36, O 2.42, O 2.59, O 2.62, O 2.75", "next_site_eV": 2.44, "neighbours_there_Å": "O 2.19, O 2.35, O 2.38, O 2.41, O 2.55, O 3.09, O 3.10, O 3.28", "guest_moves_Å": 1.4, "film's_largest_move_Å": 1.3, "lesser_sites_passed": 5}, {"top_eV": 3.03, "neighbours_at_the_top_Å": "O 2.20, O 2.24, O 2.47, O 2.55, O 2.57, O 2.75, O 2.92", "next_site_eV": 2.47, "neighbours_there_Å": "O 2.25, O 2.35, O 2.43, O 2.47, O 2.50, O 2.64, O 2.69", "guest_moves_Å": 1.6, "film's_largest_move_Å": 1.6, "lesser_sites_passed": 1}, {"top_eV": 3.47, "neighbours_at_the_top_Å": "O 2.25, O 2.25, O 2.45, O 2.64, O 2.81, O 3.05, O 3.14, O 3.18", "next_site_eV": 1.87, "neighbours_there_Å": "O 2.30, O 2.40, O 2.49, O 2.53, O 2.70, O 2.72, O 2.77", "guest_moves_Å": 2.5, "film's_largest_move_Å": 2.4, "lesser_sites_passed": 2}, {"top_eV": 2.99, "top_is": "the highest point of a pull or a band, as no saddle converged", "neighbours_at_the_top_Å": "O 2.35, O 2.36, O 2.39, O 2.45, O 2.47, O 2.76, O 3.00", "next_site_eV": 1.92, "neighbours_there_Å": "O 2.31, O 2.31, O 2.32, O 2.53, O 2.61, O 2.67, O 2.81", "guest_moves_Å": 1.5, "film's_largest_move_Å": 2.7, "lesser_sites_passed": 4}, {"top_eV": 2.74, "neighbours_at_the_top_Å": "O 2.28, O 2.30, O 2.47, O 2.58, O 2.63, O 3.13, O 3.23, O 3.31, O 3.32", "next_site_eV": 0.58, "neighbours_there_Å": "O 2.37, O 2.40, O 2.57, O 2.59, O 2.61, O 2.74, O 2.79, O 3.10", "guest_moves_Å": 2.4, "film's_largest_move_Å": 2.5}], "film's_bonds_changed_at_the_end": {"broken": {"Ga–O": 3, "In–O": 5, "Zn–O": 7}, "made": {"Ga–O": 4, "In–O": 6, "Zn–O": 7}}, "lasting_change_in_the_film_eV": -0.24}}}, "doubts": ["Some of these results are doubtful; see the notes after them."], "notes_on_the_results": {"doubts": ["In cell 3 the guest leaves the film damaged, so a lower way probably exists, which may be a collective one."]}, "run_times": ["further relaxations at one charge, in r²SCAN at the searches' cutoff, in our DFT code, 3 runs (106 atoms): 1,199 to 1,886 s each on 8 vCPUs (AMD EPYC).", "a stretch of the search for hops, in r²SCAN at the searches' cutoff, in our DFT code, 11 runs (106 atoms): 4 to 7,889 s each on 8 vCPUs (AMD EPYC, Intel Xeon).", "searches for saddles and their ends with a learned potential, and not DFT, 8 runs (106 atoms): 677 to 885 s each on one shared H100.", "saddles from proposed paths, in r²SCAN at the searches' cutoff, in our DFT code, 3 runs (106 atoms): 2,820 to 6,696 s each on 8 vCPUs (AMD EPYC, Intel Xeon).", "bands that could complete a lower chain, in r²SCAN at the searches' cutoff, in our DFT code, 2 runs (106 atoms): 27 to 56 s each on one H100.", "relaxations of the film with the guest taken out, in r²SCAN at the searches' cutoff, in our DFT code, 4 runs (105 atoms): 285 to 909 s each on 4 vCPUs (AMD EPYC, AMD EPYC 9755, Intel Xeon).", "single points in r²SCAN, with the search for lower states, in our DFT code, 13 runs (105 to 106 atoms): 52 to 790 s each on 8 vCPUs (AMD EPYC, AMD EPYC 9755, Intel Xeon).", "a stretch of the search for hops, in r²SCAN at the searches' cutoff, in our DFT code, 2 runs (106 atoms): 398 to 1,533 s each on one H100.", "saddles from proposed paths, in r²SCAN at the searches' cutoff, in our DFT code (106 atoms): 229 s on one H100.", "single points in r²SCAN, then r²SCAN+rVV10, then PBEsol, with the search for lower states, in our DFT code, 8 runs (106 atoms): 104 to 266 s each on 8 vCPUs (AMD EPYC, AMD EPYC 9755, Intel Xeon).", "single points in HSE06, then DD-PBE0, with the search for lower states, in our DFT code, 3 runs (106 atoms): 19 to 33 s each on one H100.", "single points in HSE06, then DD-PBE0, with the search for lower states, in our DFT code, 2 runs (106 atoms): 14 to 32 s each on one H200.", "a stretch of the search for hops, in r²SCAN at the searches' cutoff, in our DFT code, 2 runs (106 atoms): 7,321 to 8,709 s each on 16 vCPUs (AMD EPYC, Intel Xeon).", "single points in HSE06, then DD-PBE0, with the search for lower states, in our DFT code, 3 runs (106 atoms): 413 to 1,944 s each on 16 vCPUs (AMD EPYC, Intel Xeon)."]}